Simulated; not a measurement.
{"formula": "La4IrSi", "space_group": "P2_1/m", "property": "Mössbauer parameters", "of": {"nucleus": "193Ir"}, "method": {"name": "r²SCAN", "program": "dft", "known_error": "These runs use the DFT code's usual PAW data, as the ground state did."}, "notes": ["The hyperfine field rests on the calculated magnetic order, leaves out its orbital and dipolar parts, which can be as large, and isn't given as a value. It has hardly been tested at this nucleus, and may be several times off.", "Spin–orbit coupling is left out, which can move the gradients at and beside Ir. In our tests it moved some heavy elements' by next to nothing, and Bi's in Bi₂Se₃ by over half.", "The gradients are those of the magnetic state, whose order, uneven filling of the orbitals or slight distortion can give a site a gradient or an asymmetry that the structure's symmetry forbids.", "Where the asymmetry is near 1, the signs and Vzz's axis say little."], "caution": "The crystal's structure or ground state is in some doubt; see the notes after the results.", "values": {"sites": {"Ir": {"isomer_shift_mm_per_s": 2.87, "quadrupole_splitting_mm_per_s": -4.16, "Vzz_1e21_V_per_m2": -23.8, "asymmetry": 0.91, "Vzz_axis": "along b", "contact_hyperfine_field_T": null}}}, "structure": {"cell": {"a": 6.473, "b": 6.997, "c": 8.068, "beta": 91.33}, "sites": [["La", "2e", 0.0979, 0.25, 0.1003], ["La", "2e", 0.8639, 0.25, 0.5969], ["La", "4f", 0.4135, 0.5004, 0.7719], ["Ir", "2e", 0.7103, 0.25, 0.931], ["Si", "2e", 0.3112, 0.25, 0.4547]], "relaxed_in": "r²SCAN", "starting_structure": "a calculated one from the Alexandria database"}, "ground_state": {"method": "r²SCAN", "program": "dft", "energy_above_hull_meV_per_atom": 80, "magnetic_order": "ferromagnetic", "kind_of_order_is_decided_in_this_method": false}, "notes_on_the_results": {"notes": ["The parameters are for atoms at rest. Velocities are for the γ ray of 73 keV. The splitting has the sign of eQVzz, for the ground level's tabulated quadrupole moment Q of +751 mb (Stone, IAEA, INDC(NDS)-0833, 2021).", "At Ir the calculation gives a contact hyperfine field of +12.1 T, counted as positive along the crystal's net spin moment.", "By Löwdin's projections in the DFT code, Ir's d orbitals hold 8.03 electrons, and dxy + dx²−y² − (dxz + dyz)/2 − dz² is −0.03, with z along the axis of Vzz. These counts move charge from anions to cations, so they compare only between sites with like neighbours, and to about 0.03 electron. A positive imbalance makes Vzz more positive, but uneven p orbitals, which aren't counted, often outweigh it.", "The isomer shift is against Ir metal, from the density at the nucleus by a straight line that is fitted to the measured shifts of 7 sites. So few sites make the known error itself unsure, and five of them are complex ions, which we calculated in salts of our own choice.", "The remaining notes are on the crystal's structure and ground state.", "The magnetic order is undecided, since a rougher run with opposed spins, which are slight within the atomic spheres, ended near or below parallel spins and wasn't followed up. DFT often gives a metal weak moments that the real one lacks, so this one's may not be real."]}, "run_times": {"this_property": ["r²SCAN single point with electric field gradients (12 atoms, 560 k-points, spin-polarised): 3.4 min on 16 vCPUs (Intel Xeon).", "r²SCAN single point with electric field gradients on a coarser k-mesh as a check (12 atoms, 252 k-points, spin-polarised): 2.5 min on 16 vCPUs (Intel Xeon).", "r²SCAN single point, 2 runs (12 atoms, 252 k-points, spin-polarised): 92 s to 2.0 min each on 16 vCPUs (AMD EPYC).", "Together these used 2.5 vCPU-hours."]}}